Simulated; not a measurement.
{"formula": "KNpN2", "space_group": "C2/m", "property": "relaxed structure and formation energy", "method": {"name": "r²SCAN", "program": "dft", "known_error": "On compounds of Pa to Cm in our tests, with or without rVV10, it missed over 50 measured formation enthalpies by 0.07 to 0.08 eV per atom and 147 volumes by 2.2% on average."}, "notes": ["A learned potential took the relaxation's first steps, and DFT finished it. No distortion of lower symmetry was looked for, except any that an order of spins or orbitals brings, so the crystal may be unstable against one.", "The values with spin–orbit coupling rest on a further run, with no atom moved and the spins started along c. All the others leave it out. With Pa to Cm we haven't tested the coupling's effect on the formation energy against measurement, and it can differ much between functionals and between programs.", "The hull is built from a list of measured and predicted phases of these elements, in the same method. Most of those were relaxed by a learned potential and then loosely by DFT, which in a few left the potential's cell as it was.", "In our tests the cohesive energies of Th to Cm missed by up to 1 eV per atom.", "The formation energy is relative to bcc K, α-Np and N₂ molecules.", "A partly filled 5f shell has several states in r²SCAN, and a calculation can end in one that is up to 0.1 eV per atom above the lowest, with another gap and another ranking of the magnetic orders. An order of the 5f electrons can distort a crystal far more here than it really does: in our tests it strained a cubic one by 3.5%.", "The moments on neptunium are the spins alone, without the orbital moment, which opposes the spin and is usually as large or larger. The real moments on neptunium, and their order, may be quite different, or they may vanish.", "Neptunium has no stable isotope, so this crystal is radioactive.", "With spin–orbit coupling a gap in r²SCAN is usually too narrow, so it needn't be nearer the real one than the gap without.", "r²SCAN can choose the wrong magnetic order, or give one to a crystal that really has none."], "caution": "Some of these results are doubtful; see the notes after them.", "structure": {"cell": {"a": 5.885, "b": 3.75, "c": 6.518, "beta": 102.9}, "sites": [["K", "2a", 0, 0, 0], ["Np", "2d", 0, 0.5, 0.5], ["N", "4i", 0.2616, 0, 0.6701]], "relaxed_in": "r²SCAN", "before_relaxation": {"source": "a calculated one, made by putting other elements into a structure from the Materials Project or the Crystallography Open Database and relaxing it with the learned potential PET-OMat", "space_group": "R-3m", "cell": {"a": 3.516, "c": 19.225}, "sites": [["K", "3a", 0, 0, 0], ["Np", "3b", 0, 0, 0.5], ["N", "6c", 0, 0, 0.2191]]}}, "values": {"formation_energy_eV_per_atom": -1.132, "energy_above_hull_meV_per_atom": 0, "cohesive_energy_eV_per_atom": 4.83, "band_gap_eV": 1.35, "gap_is_direct": false, "least_direct_gap_eV": 1.39, "density_g_per_cm3": 7.21, "volume_Å3_per_atom": 17.52, "magnetic_order": "antiferromagnetic", "kind_of_order_is_decided_in_this_method": false, "net_moment_μB_per_formula_unit": 0.0, "formation_energy_with_spin_orbit_eV_per_atom": -1.147, "band_gap_with_spin_orbit_eV": 1.18, "dimensions_of_bonding": 3, "is_polar": false, "nearest_neighbours_Å": {"Np–N": 1.97, "K–N": 2.91}, "neighbours": {"K": "6 N (2 at 2.91 and 4 at 2.96 Å)", "Np": "6 N (2 at 1.97 and 4 at 2.52 Å, the nearest two 180° apart) and 4 Np at 3.49 Å [NpN₆ octahedron, uneven bonds, angles 79 to 101°]", "N": "3 Np (1 at 1.97 and 2 at 2.52 Å) and 3 K (1 at 2.91 and 2 at 2.96 Å)"}, "shortest_distances_of_other_pairs_Å": {"K–K": 3.49, "K–Np": 3.76}, "lowest_mixture_of_other_formulas": [{"formula": "Np16N25", "space_group": "R3", "share_of_atoms": 0.641, "formation_energy_eV_per_atom": -1.52, "structure_is_by_analogy": true}, {"formula": "K", "share_of_atoms": 0.195}, {"formula": "KN2", "space_group": "C2/m", "share_of_atoms": 0.164, "formation_energy_eV_per_atom": -0.21, "structure_is_from": "Alexandria"}], "energy_above_that_mixture_meV_per_atom": -124}, "notes_on_the_results": {"notes": ["The lowest orders lie so close that the rougher and the final runs rank them differently, so the kind of order isn't decided.", "The crystal's relaxation began in space group R-3m with 4 atoms in the primitive cell, and didn't keep that symmetry.", "Through its 6 N, Np shares edges with 6 Np. That count leaves out K.", "Another structure of this formula, one from Alexandria in space group R-3m, lies 44 meV per atom above the crystal.", "The pattern of the opposed spins is in doubt, since the order that was lowest in rougher runs seems to lack a change of structure by which the ground state gained.", "Against the structure on which the magnetic orders were first compared, the lowest one's relaxation strains the crystal by up to 6.4% and shifts atoms by up to 0.24 Å.", "Its gap is called direct or indirect in the zone of the magnetic cell, which is twice as large as the crystal's primitive cell and folds its bands. r²SCAN puts the filled 5f levels of neptunium too high and the empty ones too low, so the real gap may be much wider than r²SCAN's."]}, "run_times": {"relaxation_and_ground_state": ["r²SCAN single point, 12 runs: from 5 s (4 atoms, 500 k-points, light settings) to 63 s (8 atoms, 250 k-points, spin-polarised, light settings) on 4 vCPUs (AMD EPYC), summing to 5.1 min.", "r²SCAN single point, 16 runs (spin-polarised): from 11 s (16 atoms, 196 k-points, light settings) to 2.0 min (16 atoms, 400 k-points, light settings) on 16 vCPUs, summing to 13 min.", "r²SCAN relaxation (4 atoms, 578 k-points, spin-polarised, 6 steps): 63 s on 4 vCPUs (AMD EPYC).", "r²SCAN relaxation, 4 runs (spin-polarised): from 43 s (8 atoms, 135 k-points, 2 steps) to 2.0 min (8 atoms, 128 k-points, 12 steps) on 16 vCPUs (AMD EPYC), summing to 5.3 min.", "r²SCAN single point with band energies, 3 runs (8 atoms, 280 k-points, spin-polarised): from 86 s (bands at 30 k-points) to 1.8 min (bands at 27 k-points) on 16 vCPUs, summing to 4.9 min.", "r²SCAN single point with band energies (8 atoms, 48 k-points, bands at 12 k-points, spin-polarised): 45 s on 4 vCPUs (AMD EPYC).", "r²SCAN+SOC single point with band energies (8 atoms, 48 k-points, bands at 12 k-points): 1.8 min on 4 vCPUs (AMD EPYC).", "r²SCAN+SOC single point with band energies (8 atoms, 48 k-points, with a search for the band edges over many further k-points): 1.9 min on 16 vCPUs (AMD EPYC).", "Together these used 7.3 vCPU-hours."]}}